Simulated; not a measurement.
{"formula": "Cs5TlF6", "space_group": "C2/m", "property": "relaxed structure and formation energy", "method": {"name": "r²SCAN", "program": "our DFT code", "known_error": "On oxides and halides in our tests, it missed measured formation enthalpies by 0.07 eV per atom and volumes by 1% on average. Its competing phases and elements may have used any of our builds. Put on one zero, their energies agreed within 0.13 meV per atom in nine of ten, but about one magnetic run in fifty ended in another state."}, "notes": ["A learned potential took the relaxation's first steps, and DFT finished it. No distortion of lower symmetry was looked for, except any that an order of spins or orbitals brings, so the crystal may be unstable against one.", "The values with spin–orbit coupling rest on a further run, with no atom moved. All the others leave it out. In our tests on six compounds, our DFT code and VASP differed by 0.01 eV per atom on average in the coupling's effect on the formation energy.", "The hull is built from a list of measured and predicted phases of these elements, in the same method. Most of those were relaxed by a learned potential and then loosely by DFT, which in a few left the potential's cell as it was.", "Without spin–orbit coupling, which lowers free atoms of Tl, Pb, Bi and Po, the cohesive energy is too high.", "A label such as Cs1 counts that element's sites, in the structure's order.", "The formation energy is relative to bcc Cs, hcp Tl and F₂ molecules.", "Our list of phases has no other structure of this formula, so none was compared.", "Without spin–orbit coupling, the gap in r²SCAN of a halide of Tl or Pb is typically about 10% too narrow.", "With spin–orbit coupling a gap in r²SCAN is usually too narrow, so it needn't be nearer the real one than the gap without."], "values": {"formation_energy_eV_per_atom": -2.679, "energy_above_hull_meV_per_atom": 19, "cohesive_energy_eV_per_atom": 3.58, "band_gap_eV": 5.37, "gap_is_direct": false, "least_direct_gap_eV": 5.44, "density_g_per_cm3": 5.2, "volume_Å3_per_atom": 26.15, "magnetic_order": "none", "formation_energy_with_spin_orbit_eV_per_atom": -2.664, "band_gap_with_spin_orbit_eV": 4.9, "least_direct_gap_with_spin_orbit_eV": 4.9, "dimensions_of_bonding": 3, "is_polar": false, "nearest_neighbours_Å": {"Tl–F": 2.85, "Cs–F": 2.95}, "neighbours": {"Cs1": "6 F (4 at 2.95 and 2 at 3.08 Å) [CsF₆ octahedron, angles 86 to 94°]", "Cs2": "6 F (4 at 2.95 and 2 at 3.09 Å) [CsF₆ octahedron, angles 86 to 92°]", "Cs3": "6 F at 2.99 Å [CsF₆ octahedron, angles 86 to 92°]", "Tl": "6 F at 2.85 Å [TlF₆ octahedron]", "F1": "1 Tl at 2.85 Å and 5 Cs (2 at 2.95, 2 at 2.99 and 1 at 3.08 Å)", "F2": "1 Tl at 2.85 Å and 5 Cs (2 at 2.95, 2 at 2.99 and 1 at 3.09 Å)"}, "lowest_mixture_of_other_formulas": [{"formula": "Cs3TlF4", "space_group": "R3m", "share_of_atoms": 0.667, "formation_energy_eV_per_atom": -2.619, "structure_is_by_analogy": true}, {"formula": "CsF", "space_group": "Fm-3m", "share_of_atoms": 0.333, "formation_energy_eV_per_atom": -2.856, "structure_is_from": "the Materials Project"}], "energy_above_that_mixture_meV_per_atom": 19}, "structure": {"cell": {"a": 7.276, "b": 12.599, "c": 7.264, "beta": 109.51}, "sites": [["Cs", "2a", 0, 0, 0], ["Cs", "4g", 0, 0.3336, 0], ["Cs", "4h", 0, 0.1668, 0.5], ["Tl", "2d", 0, 0.5, 0.5], ["F", "4i", 0.2625, 0, 0.7431], ["F", "8j", 0.2403, 0.3407, 0.743]], "relaxed_in": "r²SCAN", "before_relaxation": {"source": "a calculated one from the Alexandria database", "space_group": "C2/m", "cell": {"a": 7.401, "b": 12.818, "c": 7.387, "beta": 109.49}, "sites": [["Cs", "2a", 0, 0, 0], ["Cs", "4g", 0, 0.3349, 0], ["Cs", "4h", 0, 0.1671, 0.5], ["Tl", "2d", 0, 0.5, 0.5], ["F", "4i", 0.261, 0, 0.7429], ["F", "8j", 0.2414, 0.3401, 0.7444]]}}, "notes_on_the_results": {"notes": ["The relaxed crystal is itself among the listed phases, one from Alexandria.", "No moments survive from a start with parallel spins.", "The band gap is indirect, from a point near k = (0.38, 1, −0.14) to a point near k = (0.01, 0.64, −0.01). The least direct gap lies at the zone-boundary point k = (0.5, 0.5, 0). Here k is in the reciprocal axes of the conventional cell."]}, "run_times": {"relaxation_and_ground_state": ["The learned potential PET-MAD, first guess at the structure, which DFT may not use (12 atoms): 12 s on 4 vCPUs (Intel Xeon).", "Our DFT code, r²SCAN single point, 3 runs (12 atoms): from 9 s (3×3×3 k-mesh) to 18 s (36 k-points, spin-polarised) on 4 vCPUs, summing to 37 s.", "Our DFT code, r²SCAN relaxation (12 atoms, 36 k-points, 4 steps): 6 s on 16 vCPUs (Intel Xeon).", "Our DFT code, r²SCAN single point with band energies, 2 runs (12 atoms, 36 k-points): 8 s (bands at 85 k-points) and 22 s (bands at 68 k-points) on 16 vCPUs (Intel Xeon).", "Our DFT code, r²SCAN single point with band energies (12 atoms, 36 k-points, bands at 26 k-points): 24 s on 4 vCPUs (Intel Xeon).", "Our DFT code, r²SCAN+SOC single point with band energies, 2 runs (12 atoms, 3×3×3 k-mesh): 8 s (bands at 11 k-points) and 9 s (with a search for the band edges over many further k-points) on 16 vCPUs (Intel Xeon).", "Together these used 19 vCPU-minutes."]}}